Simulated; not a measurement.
{"series": "Al in place of the Si on the dangling bonds in a stack of SiO₂ on strained Si₀.₇₅Ge₀.₂₅(001)", "what_changes": "the site", "about": "These values are gathered from the members' own records, and the series may have further members that aren't given here. A pair of members is compared in the methods that have both. The methods disagree on it if two put it in opposite orders, each by more than any stated margin, and it's otherwise too close to tell if one is within that margin. Signs are counted likewise. A percentage is null where the mean size is within the margin. Agreement between methods doesn't show that they're right.", "quantities": [{"quantity": "the energy that passivation takes up, in eV, with atoms exchanged with their elements and the Fermi level at mid-gap in Si₀.₇₅Ge₀.₂₅", "methods_and_checks": ["Plane-wave PAW DFT, with waves that fade out about a cutoff of 510 eV and end at 561, the one k-point (¼, ¼, ¼) and 0.01 eV of Gaussian smearing. The meta-GGA r²SCAN and the screened hybrid HSE06 each relaxed all the atoms, at a fixed lattice. The learned potential PET-MAD proposed the forms. Each defect is in its lowest held charge, and a group such as OH is whole unless a note says otherwise. A layer's band edges are calculated apart, in the same functional on a k-mesh, and lined up by the potential at its inner atoms. They are the bulk material's, and lack a thin layer's confinement, though a monolayer's are those of the lone sheet. A crystal's have r²SCAN's shift from spin–orbit coupling, which nothing else has, and a glass's lie in the tails of its bands. Against 10 measured activation energies of H₂'s reaction with dangling bonds and of the H's loss, with zero-point terms, HSE06 was 0.35 eV off on average (16% of their size). That missed our marks, but beat predicting no change between like cases. The others' mean misses were: HISS 0.36 eV (17%), r²SCAN 0.39 eV (18%). At the Si and Ge of a channel, its barriers counted from H₂ in the gas were on average 0.33 eV too low (21%), and its energies to free an H atom 0.48 eV too high (18%). Some of the measured barriers count from H₂ dissolved in the oxide, which could move that first error by 0.1 eV (6%) either way. Those are all in Si, SiGe, SiC or SiO₂, and no other material's, passivant's or step's energy was checked. r²SCAN's anharmonic X–H stretches were on average 2.6% from 12 measured ones, some of them on free surfaces. That failed our check, as it did no better between like cases than predicting no change. Against 10 measured levels of dangling bonds at Si and SiC under SiO₂, HSE06 was 0.58 eV off on average (28% of the gap). That failed our check, as it did no better between like cases than predicting no change. On Si its +1/0 levels were on average 0.31 eV too low (28%), and its 0/−1 levels 0.13 eV too high (12%). On SiC those of a C adatom over a second-layer C, which may not be the measured centre, were 2.01 eV too high (62%). Against 46 measured levels of main-group defects in bulk crystals, placed in the middle of such stacks' channels, HSE06 gave a value for 43, and was 0.13 eV off on average (7% of the gap). That missed our marks, but beat predicting no change between like cases. Against 24 measured levels of transition metals placed likewise, HSE06 was 0.18 eV off on average (13% of the gap). That passed our check. Against 9 measured levels in insulators, which are less surely assigned, HSE06 gave a value for 7, and was 0.54 eV off on average (8% of the insulator's calculated gap), mostly too low. That missed our marks, but beat predicting no change between like cases. Against 36 measured valence offsets at insulators, HSE06 was 0.73 eV off on average (36% of their size), mostly too low. That missed our marks, but beat predicting no change between like cases. HSE06's isotropic hyperfine couplings were a median of 22% from 9 measured ones. That missed our marks, but beat predicting no change between like cases. On SiO₂ on strained Si₀.₇₅Ge₀.₂₅(001): The disorder of so small a cell leaves a built-in field of about 0.5 V/nm in the film, in HSE06, which shifts its levels with depth. The alloy's order has two planes of pure Si and two of half Ge in turn, which a trend with depth will follow. The three planes beside interface 2 have no Ge."], "members": [{"member": "a dangling bond on Si, backed by three O, at H113, 3.6 Å into the amorphous SiO₂ from interface 2, strained Si₀.₇₅Ge₀.₂₅(001) under SiO₂", "note": "Bare: In r²SCAN the search found a lower electronic state for charge −1, whose energy is given without a relaxation of its own. Bare: In charge 0 the atoms ended in different forms in HSE06 and r²SCAN, so part of their difference is one of structure.", "HSE06": -2.11, "HISS": -2.26, "r²SCAN": -2.08}, {"member": "a dangling bond on Si, backed by three Si, at H110, 0.8 Å into the Si₀.₇₅Ge₀.₂₅ from interface 2, strained Si₀.₇₅Ge₀.₂₅(001) under SiO₂", "HSE06": -0.28, "HISS": -0.36, "r²SCAN": -0.17}, {"member": "a dangling bond on Si, backed by two Si and one Ge (a centre of the Pb family), at H106, 0.9 Å into the Si₀.₇₅Ge₀.₂₅ from interface 1, strained Si₀.₇₅Ge₀.₂₅(001) under SiO₂", "HSE06": -0.07, "HISS": -0.13, "r²SCAN": 0.03}, {"member": "a dangling bond on Si, backed by two Si and one O, at H111, 0.8 Å into the Si₀.₇₅Ge₀.₂₅ from interface 2, strained Si₀.₇₅Ge₀.₂₅(001) under SiO₂", "HSE06": -1.22, "HISS": -1.31, "r²SCAN": -1.16}], "agreement": {"margin": 0.05, "all methods": {"on_each_member's_sign": {"agree": 3, "disagree": 0, "too_close_to_tell": 1}, "on_each_pair's_order": {"agree": 6, "disagree": 0}}, "HISS against HSE06": {"on_each_member's_sign": {"agree": 4, "disagree": 0}, "on_each_pair's_order": {"agree": 6, "disagree": 0}, "mean_difference": -0.095, "mean_absolute_difference_as_percent_of_the_mean_size": 10.3, "mean_absolute_difference_in_changes_between_members_as_percent_of_their_mean_size": 4.0}, "r²SCAN against HSE06": {"on_each_member's_sign": {"agree": 3, "disagree": 0, "too_close_to_tell": 1}, "on_each_pair's_order": {"agree": 6, "disagree": 0}, "mean_difference": 0.075, "mean_absolute_difference_as_percent_of_the_mean_size": 8.2, "mean_absolute_difference_in_changes_between_members_as_percent_of_their_mean_size": 4.0}}}, {"quantity": "the level 0/−1 with the passivant, in eV over the valence edge of Si₀.₇₅Ge₀.₂₅", "methods_and_checks": ["Plane-wave PAW DFT, with waves that fade out about a cutoff of 510 eV and end at 561, the one k-point (¼, ¼, ¼) and 0.01 eV of Gaussian smearing. The meta-GGA r²SCAN and the screened hybrid HSE06 each relaxed all the atoms, at a fixed lattice. The learned potential PET-MAD proposed the forms. Each defect is in its lowest held charge, and a group such as OH is whole unless a note says otherwise. A layer's band edges are calculated apart, in the same functional on a k-mesh, and lined up by the potential at its inner atoms. They are the bulk material's, and lack a thin layer's confinement, though a monolayer's are those of the lone sheet. A crystal's have r²SCAN's shift from spin–orbit coupling, which nothing else has, and a glass's lie in the tails of its bands. Against 10 measured activation energies of H₂'s reaction with dangling bonds and of the H's loss, with zero-point terms, HSE06 was 0.35 eV off on average (16% of their size). That missed our marks, but beat predicting no change between like cases. The others' mean misses were: HISS 0.36 eV (17%), r²SCAN 0.39 eV (18%). At the Si and Ge of a channel, its barriers counted from H₂ in the gas were on average 0.33 eV too low (21%), and its energies to free an H atom 0.48 eV too high (18%). Some of the measured barriers count from H₂ dissolved in the oxide, which could move that first error by 0.1 eV (6%) either way. Those are all in Si, SiGe, SiC or SiO₂, and no other material's, passivant's or step's energy was checked. r²SCAN's anharmonic X–H stretches were on average 2.6% from 12 measured ones, some of them on free surfaces. That failed our check, as it did no better between like cases than predicting no change. Against 10 measured levels of dangling bonds at Si and SiC under SiO₂, HSE06 was 0.58 eV off on average (28% of the gap). That failed our check, as it did no better between like cases than predicting no change. On Si its +1/0 levels were on average 0.31 eV too low (28%), and its 0/−1 levels 0.13 eV too high (12%). On SiC those of a C adatom over a second-layer C, which may not be the measured centre, were 2.01 eV too high (62%). Against 46 measured levels of main-group defects in bulk crystals, placed in the middle of such stacks' channels, HSE06 gave a value for 43, and was 0.13 eV off on average (7% of the gap). That missed our marks, but beat predicting no change between like cases. Against 24 measured levels of transition metals placed likewise, HSE06 was 0.18 eV off on average (13% of the gap). That passed our check. Against 9 measured levels in insulators, which are less surely assigned, HSE06 gave a value for 7, and was 0.54 eV off on average (8% of the insulator's calculated gap), mostly too low. That missed our marks, but beat predicting no change between like cases. Against 36 measured valence offsets at insulators, HSE06 was 0.73 eV off on average (36% of their size), mostly too low. That missed our marks, but beat predicting no change between like cases. HSE06's isotropic hyperfine couplings were a median of 22% from 9 measured ones. That missed our marks, but beat predicting no change between like cases. On SiO₂ on strained Si₀.₇₅Ge₀.₂₅(001): The disorder of so small a cell leaves a built-in field of about 0.5 V/nm in the film, in HSE06, which shifts its levels with depth. The alloy's order has two planes of pure Si and two of half Ge in turn, which a trend with depth will follow. The three planes beside interface 2 have no Ge."], "members": [{"member": "a dangling bond on Si, backed by three Si, at H110, 0.8 Å into the Si₀.₇₅Ge₀.₂₅ from interface 2, strained Si₀.₇₅Ge₀.₂₅(001) under SiO₂", "HSE06": 1.12, "HISS": 1.42, "TASK": 0.99, "r²SCAN": 0.79}, {"member": "a dangling bond on Si, backed by two Si and one Ge (a centre of the Pb family), at H106, 0.9 Å into the Si₀.₇₅Ge₀.₂₅ from interface 1, strained Si₀.₇₅Ge₀.₂₅(001) under SiO₂", "HSE06": 1.19, "HISS": 1.47, "TASK": 0.9, "r²SCAN": 0.85}], "agreement": {"margin": 0.05, "HISS against HSE06": {"on_each_member's_sign": {"agree": 2, "disagree": 0}, "on_each_pair's_order": {"agree": 0, "disagree": 0, "too_close_to_tell": 1}, "mean_difference": 0.29, "mean_absolute_difference_as_percent_of_the_mean_size": 25.1, "mean_absolute_difference_in_changes_between_members_as_percent_of_their_mean_size": 28.6}, "TASK against HSE06": {"on_each_member's_sign": {"agree": 2, "disagree": 0}, "on_each_pair's_order": {"agree": 0, "disagree": 1}, "mean_difference": -0.21, "mean_absolute_difference_as_percent_of_the_mean_size": 18.2, "mean_absolute_difference_in_changes_between_members_as_percent_of_their_mean_size": 228.6}, "r²SCAN against HSE06": {"on_each_member's_sign": {"agree": 2, "disagree": 0}, "on_each_pair's_order": {"agree": 1, "disagree": 0}, "mean_difference": -0.335, "mean_absolute_difference_as_percent_of_the_mean_size": 29.0, "mean_absolute_difference_in_changes_between_members_as_percent_of_their_mean_size": 14.3}}}]}